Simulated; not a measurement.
{"formula": "RbCoF3", "space_group": "Cmcm", "property": "infrared spectrum", "method": {"name": "r²SCAN+U (U = 2.3 eV on Co), from the harmonic vibrations at Γ and the Born charges, with those charges from Berry phases, and with the electronic permittivity in HSE06", "program": "dft", "known_error": "In our tests of r²SCAN on 200 measured infrared and Raman lines of 41 crystals, half of the frequencies were within 1.6% and nine in ten within 7%, soft ones worst, but no intensity was compared with a measurement; none of those tests was on a magnet."}, "notes": ["In our tests HSE06's electronic permittivity was 5% below the measured one in MnO, and 7 to 25% below PBEsol+U's in four oxides.", "By symmetry, the optical modes are 13Ag + 10B1g + 7B2g + 12B3g, seen in Raman spectra alone; 13B1u + 14B2u + 10B3u, seen in infrared spectra alone; and 8Au, seen in neither.", "Only a few kinds of bond are examined in naming a mode's motion, so it may also stretch others.", "The lines are at their harmonic, transverse frequencies. Stability away from Γ wasn't calculated. Intensities are areas, averaged over directions and for a mole of the formula as it's written. A relative one has the largest as 100, and is null where symmetry forbids the line. Brackets give the direction of the field that is absorbed. Only the main shares of the kinetic energy are given.", "The remaining notes are on the crystal's structure and ground state.", "The crystal's structure is within 0.1 Å of space group P6_3/mmc.", "In our tests on five chlorides and bromides, the gap in r²SCAN with a U was up to 1.5 eV too narrow. We have tested no fluoride, whose gap may be several eV too narrow.", "r²SCAN+U can choose the wrong magnetic order, or give one to a crystal that really has none.", "With a U, an order of the d orbitals can distort a crystal far more than it really does."], "caution": "Some of these results are doubtful; see the notes after them.", "values": {"infrared_active_lines": 37, "strongest_line_cm-1": 405, "its_intensity_km_per_mol": 179, "total_intensity_km_per_mol": 985, "highest_polar_longitudinal_frequency_cm-1": 501, "lines": [{"frequency_cm-1": 51, "symmetry": "B1u (∥ c)", "relative_intensity": 0, "raman_active": false, "kinetic_energy": "Rb 43%, F 29%, Co 28%"}, {"frequency_cm-1": 52, "symmetry": "Au", "relative_intensity": null, "raman_active": false, "kinetic_energy": "Rb 44%, F 30%, Co 26%"}, {"frequency_cm-1": 59, "symmetry": "Ag", "relative_intensity": null, "raman_active": true, "kinetic_energy": "Rb 68%, F 19%"}, {"frequency_cm-1": 59, "symmetry": "B1g", "relative_intensity": null, "raman_active": true, "kinetic_energy": "Rb 69%, F 17%"}, {"frequency_cm-1": 79, "symmetry": "B3g", "relative_intensity": null, "raman_active": true, "kinetic_energy": "Rb 56%, F 37%"}, {"frequency_cm-1": 79, "symmetry": "B2g", "relative_intensity": null, "raman_active": true, "kinetic_energy": "Rb 53%, F 40%"}, {"frequency_cm-1": 82, "symmetry": "B3g", "relative_intensity": null, "raman_active": true, "kinetic_energy": "Rb 94%"}, {"frequency_cm-1": 84, "symmetry": "B2u (∥ b)", "relative_intensity": 0, "raman_active": false, "kinetic_energy": "Rb 94%"}, {"frequency_cm-1": 85, "symmetry": "B1u (∥ c)", "relative_intensity": 2, "raman_active": false, "kinetic_energy": "Rb 92%"}, {"frequency_cm-1": 88, "symmetry": "Ag", "relative_intensity": null, "raman_active": true, "kinetic_energy": "Rb 98%"}, {"frequency_cm-1": 90, "symmetry": "B3u (∥ a)", "relative_intensity": 0, "raman_active": false, "kinetic_energy": "Rb 94%"}, {"frequency_cm-1": 91, "symmetry": "B2u (∥ b)", "relative_intensity": 0, "raman_active": false, "kinetic_energy": "Rb 95%"}, {"frequency_cm-1": 92, "symmetry": "B3g", "relative_intensity": null, "raman_active": true, "kinetic_energy": "Rb 96%"}, {"frequency_cm-1": 95, "symmetry": "B1g", "relative_intensity": null, "raman_active": true, "kinetic_energy": "Rb 93%"}, {"frequency_cm-1": 97, "symmetry": "Ag", "relative_intensity": null, "raman_active": true, "kinetic_energy": "Rb 92%"}, {"frequency_cm-1": 100, "symmetry": "B1u (∥ c)", "relative_intensity": 14, "raman_active": false, "kinetic_energy": "Rb 64%, Co 19%, F 17%"}, {"frequency_cm-1": 103, "symmetry": "B1g", "relative_intensity": null, "raman_active": true, "kinetic_energy": "F 100%"}, {"frequency_cm-1": 108, "symmetry": "B2g", "relative_intensity": null, "raman_active": true, "kinetic_energy": "F 50%, Rb 46%"}, {"frequency_cm-1": 108, "symmetry": "B3g", "relative_intensity": null, "raman_active": true, "kinetic_energy": "F 50%, Rb 47%"}, {"frequency_cm-1": 111, "symmetry": "Au", "relative_intensity": null, "raman_active": false, "kinetic_energy": "Rb 55%, F 25%, Co 21%"}, {"frequency_cm-1": 113, "symmetry": "B1u (∥ c)", "relative_intensity": 0, "raman_active": false, "kinetic_energy": "Rb 55%, F 24%, Co 21%"}, {"frequency_cm-1": 114, "symmetry": "Ag", "relative_intensity": null, "raman_active": true, "kinetic_energy": "F 82%, Rb 18%"}, {"frequency_cm-1": 114, "symmetry": "B3u (∥ a)", "relative_intensity": 16, "raman_active": false, "kinetic_energy": "Rb 59%, Co 22%, F 19%"}, {"frequency_cm-1": 115, "symmetry": "B2u (∥ b)", "relative_intensity": 16, "raman_active": false, "kinetic_energy": "Rb 59%, Co 22%, F 20%"}, {"frequency_cm-1": 116, "symmetry": "B1g", "relative_intensity": null, "raman_active": true, "kinetic_energy": "F 84%, Rb 15%"}, {"frequency_cm-1": 122, "symmetry": "B2g", "relative_intensity": null, "raman_active": true, "kinetic_energy": "F 100%"}, {"frequency_cm-1": 128, "symmetry": "B3u (∥ a)", "relative_intensity": 0, "raman_active": false, "kinetic_energy": "F 100%"}, {"frequency_cm-1": 135, "symmetry": "B3g", "relative_intensity": null, "raman_active": true, "kinetic_energy": "Co 66%, F 31%"}, {"frequency_cm-1": 135, "symmetry": "B1g", "relative_intensity": null, "raman_active": true, "kinetic_energy": "F 46%, Co 32%, Rb 22%"}, {"frequency_cm-1": 136, "symmetry": "Ag", "relative_intensity": null, "raman_active": true, "kinetic_energy": "F 45%, Co 32%, Rb 23%"}, {"frequency_cm-1": 140, "symmetry": "B2u (∥ b)", "relative_intensity": 0, "raman_active": false, "kinetic_energy": "Co 60%, F 36%"}, {"frequency_cm-1": 146, "symmetry": "B2u (∥ b)", "relative_intensity": 0, "raman_active": false, "kinetic_energy": "F 91%"}, {"frequency_cm-1": 147, "symmetry": "B3u (∥ a)", "relative_intensity": 1, "raman_active": false, "kinetic_energy": "F 90%"}, {"frequency_cm-1": 150, "symmetry": "B1g", "relative_intensity": null, "raman_active": true, "kinetic_energy": "F 100%"}, {"frequency_cm-1": 170, "symmetry": "B1u (∥ c)", "relative_intensity": 0, "raman_active": false, "kinetic_energy": "F 91%"}, {"frequency_cm-1": 174, "symmetry": "Au", "relative_intensity": null, "raman_active": false, "kinetic_energy": "F 95%"}, {"frequency_cm-1": 177, "symmetry": "Au", "relative_intensity": null, "raman_active": false, "kinetic_energy": "F 98%"}, {"frequency_cm-1": 180, "symmetry": "B3u (∥ a)", "relative_intensity": 2, "raman_active": false, "kinetic_energy": "F 96%"}, {"frequency_cm-1": 182, "symmetry": "B3g", "relative_intensity": null, "raman_active": true, "kinetic_energy": "Co 69%, F 30%"}, {"frequency_cm-1": 183, "symmetry": "B2u (∥ b)", "relative_intensity": 4, "raman_active": false, "kinetic_energy": "F 84%"}, {"frequency_cm-1": 187, "symmetry": "B3u (∥ a)", "relative_intensity": 0, "raman_active": false, "kinetic_energy": "F 91%"}, {"frequency_cm-1": 194, "symmetry": "B2g", "relative_intensity": null, "raman_active": true, "kinetic_energy": "Co 60%, F 39%"}, {"frequency_cm-1": 199, "symmetry": "B1u (∥ c)", "relative_intensity": 7, "raman_active": false, "kinetic_energy": "F 60%, Co 39%"}, {"frequency_cm-1": 206, "symmetry": "B1u (∥ c)", "relative_intensity": 11, "raman_active": false, "kinetic_energy": "F 58%, Co 41%"}, {"frequency_cm-1": 210, "symmetry": "Au", "relative_intensity": null, "raman_active": false, "kinetic_energy": "F 61%, Co 38%"}, {"frequency_cm-1": 213, "symmetry": "Ag", "relative_intensity": null, "raman_active": true, "kinetic_energy": "F 75%, Co 25%"}, {"frequency_cm-1": 217, "symmetry": "B3g", "relative_intensity": null, "raman_active": true, "kinetic_energy": "F 93%"}, {"frequency_cm-1": 220, "symmetry": "Ag", "relative_intensity": null, "raman_active": true, "kinetic_energy": "F 96%"}, {"frequency_cm-1": 222, "symmetry": "B1g", "relative_intensity": null, "raman_active": true, "kinetic_energy": "F 99%"}, {"frequency_cm-1": 222, "symmetry": "B2g", "relative_intensity": null, "raman_active": true, "kinetic_energy": "F 88%"}, {"frequency_cm-1": 222, "symmetry": "B1u (∥ c)", "relative_intensity": 42, "raman_active": false, "kinetic_energy": "Co 69%, F 30%"}, {"frequency_cm-1": 229, "symmetry": "B2u (∥ b)", "relative_intensity": 57, "raman_active": false, "kinetic_energy": "F 65%, Co 34%"}, {"frequency_cm-1": 230, "symmetry": "Au", "relative_intensity": null, "raman_active": false, "kinetic_energy": "F 70%, Co 30%"}, {"frequency_cm-1": 232, "symmetry": "B1u (∥ c)", "relative_intensity": 0, "raman_active": false, "kinetic_energy": "F 60%, Co 40%"}, {"frequency_cm-1": 232, "symmetry": "B3g", "relative_intensity": null, "raman_active": true, "kinetic_energy": "F 96%"}, {"frequency_cm-1": 234, "symmetry": "B3u (∥ a)", "relative_intensity": 49, "raman_active": false, "kinetic_energy": "F 58%, Co 42%"}, {"frequency_cm-1": 241, "symmetry": "B2g", "relative_intensity": null, "raman_active": true, "kinetic_energy": "F 98%", "motion": "stretches Co–F"}, {"frequency_cm-1": 242, "symmetry": "Ag", "relative_intensity": null, "raman_active": true, "kinetic_energy": "F 77%, Co 23%"}, {"frequency_cm-1": 250, "symmetry": "B3g", "relative_intensity": null, "raman_active": true, "kinetic_energy": "F 99%", "motion": "stretches Co–F"}, {"frequency_cm-1": 252, "symmetry": "B1g", "relative_intensity": null, "raman_active": true, "kinetic_energy": "F 76%, Co 24%"}, {"frequency_cm-1": 255, "symmetry": "B2u (∥ b)", "relative_intensity": 0, "raman_active": false, "kinetic_energy": "F 50%, Co 50%"}, {"frequency_cm-1": 261, "symmetry": "B3u (∥ a)", "relative_intensity": 2, "raman_active": false, "kinetic_energy": "F 57%, Co 43%"}, {"frequency_cm-1": 263, "symmetry": "B2u (∥ b)", "relative_intensity": 0, "raman_active": false, "kinetic_energy": "F 75%, Co 23%"}, {"frequency_cm-1": 266, "symmetry": "B2u (∥ b)", "relative_intensity": 0, "raman_active": false, "kinetic_energy": "Co 84%, F 16%"}, {"frequency_cm-1": 266, "symmetry": "Au", "relative_intensity": null, "raman_active": false, "kinetic_energy": "Co 64%, F 36%", "motion": "stretches Co–F"}, {"frequency_cm-1": 268, "symmetry": "B1u (∥ c)", "relative_intensity": 0, "raman_active": false, "kinetic_energy": "F 52%, Co 48%", "motion": "stretches Co–F"}, {"frequency_cm-1": 269, "symmetry": "Ag", "relative_intensity": null, "raman_active": true, "kinetic_energy": "Co 53%, F 46%"}, {"frequency_cm-1": 312, "symmetry": "Ag", "relative_intensity": null, "raman_active": true, "kinetic_energy": "F 95%", "motion": "stretches Co–F"}, {"frequency_cm-1": 317, "symmetry": "B1g", "relative_intensity": null, "raman_active": true, "kinetic_energy": "F 97%", "motion": "stretches Co–F"}, {"frequency_cm-1": 334, "symmetry": "B2u (∥ b)", "relative_intensity": 8, "raman_active": false, "kinetic_energy": "F 74%, Co 26%", "motion": "stretches Co–F"}, {"frequency_cm-1": 340, "symmetry": "B3u (∥ a)", "relative_intensity": 8, "raman_active": false, "kinetic_energy": "F 74%, Co 26%", "motion": "stretches Co–F"}, {"frequency_cm-1": 352, "symmetry": "B3g", "relative_intensity": null, "raman_active": true, "kinetic_energy": "F 88%", "motion": "stretches Co–F"}, {"frequency_cm-1": 353, "symmetry": "B1u (∥ c)", "relative_intensity": 90, "raman_active": false, "kinetic_energy": "F 69%, Co 31%", "motion": "stretches Co–F"}, {"frequency_cm-1": 359, "symmetry": "B2g", "relative_intensity": null, "raman_active": true, "kinetic_energy": "F 85%, Co 15%", "motion": "stretches Co–F"}, {"frequency_cm-1": 363, "symmetry": "Ag", "relative_intensity": null, "raman_active": true, "kinetic_energy": "F 77%, Co 23%", "motion": "stretches Co–F"}, {"frequency_cm-1": 368, "symmetry": "B1g", "relative_intensity": null, "raman_active": true, "kinetic_energy": "F 74%, Co 26%", "motion": "stretches Co–F"}, {"frequency_cm-1": 402, "symmetry": "B1u (∥ c)", "relative_intensity": 0, "raman_active": false, "kinetic_energy": "F 86%", "motion": "stretches Co–F"}, {"frequency_cm-1": 403, "symmetry": "B2u (∥ b)", "relative_intensity": 93, "raman_active": false, "kinetic_energy": "F 84%, Co 16%", "motion": "stretches Co–F"}, {"frequency_cm-1": 405, "symmetry": "B3u (∥ a)", "relative_intensity": 100, "raman_active": false, "kinetic_energy": "F 83%, Co 17%", "motion": "stretches Co–F"}, {"frequency_cm-1": 406, "symmetry": "Au", "relative_intensity": null, "raman_active": false, "kinetic_energy": "F 85%", "motion": "stretches Co–F"}, {"frequency_cm-1": 415, "symmetry": "B3g", "relative_intensity": null, "raman_active": true, "kinetic_energy": "F 74%, Co 24%", "motion": "stretches Co–F"}, {"frequency_cm-1": 421, "symmetry": "Ag", "relative_intensity": null, "raman_active": true, "kinetic_energy": "F 86%", "motion": "stretches Co–F"}, {"frequency_cm-1": 423, "symmetry": "B2u (∥ b)", "relative_intensity": 0, "raman_active": false, "kinetic_energy": "F 84%, Co 16%", "motion": "stretches Co–F"}, {"frequency_cm-1": 464, "symmetry": "B1u (∥ c)", "relative_intensity": 24, "raman_active": false, "kinetic_energy": "F 93%", "motion": "stretches Co–F"}, {"frequency_cm-1": 501, "symmetry": "B2u (∥ b)", "relative_intensity": 0, "raman_active": false, "kinetic_energy": "F 84%, Co 15%", "motion": "stretches Co–F"}, {"frequency_cm-1": 515, "symmetry": "B3g", "relative_intensity": null, "raman_active": true, "kinetic_energy": "F 95%", "motion": "stretches Co–F"}, {"frequency_cm-1": 520, "symmetry": "Ag", "relative_intensity": null, "raman_active": true, "kinetic_energy": "F 94%", "motion": "stretches Co–F"}]}, "structure": {"cell": {"a": 5.903, "b": 10.235, "c": 14.494}, "sites": [["Rb", "4c", 0, 0.0007, 0.25], ["Rb", "8f", 0, 0.3323, 0.0937], ["Co", "4a", 0, 0, 0], ["Co", "8f", 0, 0.3339, 0.6549], ["F", "4c", 0, 0.5164, 0.25], ["F", "8f", 0, 0.1654, 0.5801], ["F", "8g", 0.2273, 0.7403, 0.25], ["F", "16h", 0.2492, 0.0843, 0.0788]], "relaxed_in": "r²SCAN+U (U = 2.3 eV on Co)", "starting_structure": "a calculated one from the Materials Project"}, "ground_state": {"method": "r²SCAN+U", "program": "dft", "energy_above_hull_meV_per_atom": 9, "magnetic_order": "ferrimagnetic"}, "notes_on_the_results": {"notes": ["The second strongest line, at 403 cm⁻¹, is 93% as strong as the strongest, so a small error could make them change places.", "The Born charges, as means over directions and each element's atoms, are 1.26 for Rb, 2.22 for Co and −1.16 for F. A line's dipole needn't follow from the mean Born charges, since their principal values run from −1.81 to −0.83 for F.", "The remaining notes are on the crystal's structure and ground state.", "The crystal's relaxation began in space group P6_3/mmc with 30 atoms in the primitive cell, and didn't keep that symmetry.", "The crystal lies 9 meV per atom above another structure of this formula, one built by analogy with a form of NaCoF₃, in space group Pm-3m."]}, "run_times": {"this_property": ["r²SCAN+U finite-difference Γ-point phonons with their ground state (30 atoms, 24 k-points, spin-polarised): 13 min on 16 vCPUs (Intel Xeon).", "r²SCAN+U single point with Berry-phase polarisation, 31 runs (30 atoms, 32 k-points, spin-polarised): 21 to 83 s each on 16 vCPUs, summing to 27 min.", "HSE06 single point (30 atoms, 9 k-points, spin-polarised): 3.3 min on 16 vCPUs (Intel Xeon).", "HSE06 DFPT permittivity and Born charges with their ground state (30 atoms, 9 k-points, further k-points of its own for the field's response, spin-polarised): 14 min on 32 vCPUs (Intel Xeon).", "Together these used 19 vCPU-hours."]}}